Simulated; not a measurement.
{"formula": "TiPd14Ag", "space_group": "P4/mmm", "property": "orbital make-up of the electronic states", "method": {"name": "r²SCAN, with Löwdin's projections of the states", "program": "our DFT code", "known_error": "In our tests on 61 crystals, our DFT code and VASP agreed within 0.05 eV on a centre and 1 point on a share nine times in ten, but another choice of orbitals often changes a share by 10 to 60% of itself, and typically moves a centre by 0.1 eV, or by 0.3 for an early metal's d and 0.7 for a metal's p."}, "notes": ["Our DFT code projects the states on free atoms' orbitals, made orthogonal by Löwdin's method, and our own script averages over energy, so counts and shares are approximate.", "A shell's centre is the mean energy of the middle 80% of its filled states, over all its element's atoms, and its marks are the means around their 10% and 90% points. Its count includes its share of the bonds, so a formally empty shell has one too.", "Energies are from the Fermi level, and states are counted down to −12 eV, or −17 for Ti 3d. A shell may have gaps between its marks, so its centre is a mean and needn't be a level. Weight in a distant band can pull a mark far out, and the centre too.", "Densities of states are of both spins, and are converged to about 5%, except beside narrow peaks and in dips. Those at the Fermi level are averaged over about 0.1 eV, so beside a steep edge they take in its tail.", "The rest of the states lies in shells that aren't named, such as most elements' outer s, or in no orbital, as between the atoms. Most metals' empty p shells aren't projected on, so their neighbours' counts and shares take in part of that weight."], "values": {"filled_shells": {"Ti 3d": {"electrons_per_atom": 2.5, "centre_eV": -2.64, "lower_mark_eV": -4.7, "upper_mark_eV": -0.7}, "Pd 4d": {"electrons_per_atom": 9.3, "centre_eV": -2.55, "lower_mark_eV": -4.6, "upper_mark_eV": -0.5}, "Ag 4d": {"electrons_per_atom": 9.8, "centre_eV": -4.37, "lower_mark_eV": -5.4, "upper_mark_eV": -1.9}}, "states_at_the_fermi_level_per_eV_per_atom": 1.04, "mean_states_per_eV_per_atom_in_ranges_from_the_fermi_level": {"−1.5 to 0 eV": 1.68, "−0.3 to 0 eV": 1.5, "0 to 0.3 eV": 0.66, "0 to 1.5 eV": 0.54}, "shares_at_the_fermi_level_percent": {"Pd 4d": 91, "Ti 3d": 1, "the rest": 8}, "states_at_the_fermi_level_per_eV_per_atom_of_its_element": {"Ti 3d": 0.24, "Pd 4d": 1.08, "Ag 4d": 0.07}}, "structure": {"cell": {"a": 5.566, "c": 7.758}, "sites": [["Ti", "1a", 0, 0, 0], ["Pd", "1b", 0, 0, 0.5], ["Pd", "1d", 0.5, 0.5, 0.5], ["Pd", "2e", 0, 0.5, 0.5], ["Pd", "2f", 0, 0.5, 0], ["Pd", "8r", 0.2453, 0.2453, 0.2462], ["Ag", "1c", 0.5, 0.5, 0]], "relaxed_in": "r²SCAN", "starting_structure": "a calculated one from the Alexandria database"}, "ground_state": {"method": "r²SCAN", "program": "our DFT code", "energy_above_hull_meV_per_atom": 21, "magnetic_order": "none"}, "notes_on_the_results": {"notes": ["Within 1.5 eV of the Fermi level the density of states, per eV and atom and averaged over about 0.1 eV, is highest (1.99) at −1.45 eV. Within 1.5 eV of the Fermi level it is lowest (0.39) at +1.10 eV."]}, "run_times": {"this_property": ["Our DFT code, r²SCAN single point with density of states (16 atoms, 245 k-points, 1,296-point k-mesh for the density of states): 54 s on 16 vCPUs (Intel Xeon)."]}}